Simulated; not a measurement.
{"formula": "RbSb", "space_group": "P2_12_12_1", "property": "relaxed structure and ground state", "method": {"name": "PBEsol", "program": "VASP 6.6.1", "in_general": "The crystal is relaxed with density functional theory in VASP, a plane-wave PAW code, using PBEsol, a GGA functional, with spin. DFT starts from a learned potential's guess (PET-MAD or PET-OMat) where that lies near the starting structure, and from the starting structure too where the guess goes far. A few collinear magnetic orders are tried wherever a moment survives, and the relaxation keeps the starting symmetry unless such an order lowers it. All this is at 0 K, for perfectly ordered crystals, without zero-point energy, spin–orbit coupling, a Hubbard U or long-range dispersion forces. VASP gives the energies, forces and stresses, and our own optimiser moves the atoms and the cell, with the stress corrected for the finite cutoff."}, "structure": {"cell": {"a": 7.199, "b": 7.298, "c": 12.74}, "sites": [["Rb", "4a", 0.0936, 0.1001, 0.4189], ["Rb", "4a", 0.1717, 0.3464, 0.7888], ["Sb", "4a", 0.0906, 0.554, 0.535], ["Sb", "4a", 0.1723, 0.1705, 0.1205]], "relaxed_in": "PBEsol", "starting_structure": "a measured one from the Crystallography Open Database", "before_relaxation": {"space_group": "P2_12_12_1", "cell": {"a": 7.197, "b": 7.315, "c": 12.815}, "sites": [["Rb", "4a", 0.0926, 0.1028, 0.4169], ["Rb", "4a", 0.1744, 0.3443, 0.7866], ["Sb", "4a", 0.0897, 0.5551, 0.5341], ["Sb", "4a", 0.174, 0.1701, 0.1194]]}}, "values": {"volume_Å3_per_atom": 41.83, "density_g_per_cm3": 4.11, "formation_energy_eV_per_atom": -0.412, "band_gap_eV": 0.57, "least_direct_gap_eV": 0.57, "magnetic_order": "none"}, "measured": ["Measured at an unlisted temperature: a = 7.197 Å, b = 7.315 Å and c = 12.815 Å (Zeitschrift für Naturforschung B 34, 1678, 1979; COD 7221396). The relaxed volume is 0.8% smaller. In the measured cell, the relaxed fractional coordinates put every atom within 0.04 Å of its measured place."], "notes_on_the_results": {"notes": ["Relaxed RbSb: space group P2_12_12_1, 16 atoms in the primitive cell, 41.83 Å³ per atom, 4.11 g/cm³", "Neighbours: Rb1 has 7 Sb at 3.63 to 4.25 Å and 6 Rb (2 at 4.03 to 4.05 and 4 at 4.58 to 4.69 Å) [1 more Sb at 4.61 Å]. Rb2 has 8 Sb (5 at 3.62 to 3.79 and 3 at 4.28 to 4.48 Å) and 6 Rb at 4.03 to 4.68 Å. Sb1 has 2 Sb at 2.85 and 2.87 Å (117° apart) and 6 Rb at 3.62 to 3.84 Å [1 more Rb at 4.25 Å]. Sb2 has 2 Sb at 2.85 and 2.87 Å (110° apart) and 9 Rb at 3.65 to 4.61 Å.", "Formation energy: −0.412 eV per atom, from bcc Rb (space group Im-3m) and rhombohedral Sb (space group R-3m).", "Magnetism: no moments survive from a start with parallel spins.", "Band gap (PBEsol): 0.57 eV, direct, at Γ."]}, "run_times": {"this_calculation": ["VASP, PBEsol single point (16 atoms, 8 k-points, spin-polarised, light settings): 4.0 min on 32 vCPUs (AMD EPYC).", "The learned potential PET-OMat, finite-difference Hessian to precondition DFT's relaxation, 2 runs (16 atoms): 8 to 9 s each on 4 vCPUs (Intel Xeon).", "VASP, PBEsol relaxation, 2 runs (16 atoms): 5.8 min (36 k-points, 3 steps) and 12 min (18 k-points, 7 steps) on 32 vCPUs (AMD EPYC).", "VASP, PBEsol single point with band energies (16 atoms, 36 k-points, bands at 76 k-points): 14 min on 32 vCPUs (AMD EPYC).", "Together these used 19 vCPU-hours."]}}